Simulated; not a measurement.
{"formula": "Na3NiOs2O9", "space_group": "P-3m1", "property": "Mössbauer parameters", "of": {"nucleus": "189Os"}, "method": {"name": "r²SCAN", "program": "dft", "known_error": "These runs use the DFT code's usual PAW data, as the ground state did."}, "notes": ["The parameters are for atoms at rest. Velocities are for the γ ray of 36.2 keV. They are calculated without the U, on the structure and in the magnetic order that r²SCAN+U gave. The coupling is eQVzz, for the ground level's tabulated quadrupole moment Q of +860 mb (Stone, IAEA, INDC(NDS)-0833, 2021).", "The hyperfine field rests on the calculated magnetic order, leaves out its orbital and dipolar parts, which can be as large, and isn't given as a value. It has hardly been tested at this nucleus, and may be several times off.", "The isomer shift is against a source of ¹⁸⁹Ir, from the density at the nucleus by a straight line that is fitted to the measured shifts of 5 sites. So few sites, none of them in an alloy, make the known error itself unsure, and three of them are complex ions, which we calculated in salts of our own choice. We haven't compared this nucleus's calculated couplings with measured ones.", "Spin–orbit coupling is left out, which can move the gradients at and beside Os. In our tests it moved some heavy elements' by next to nothing, and Bi's in Bi₂Se₃ by over half.", "The gradients are those of the magnetic state, whose order, uneven filling of the orbitals or slight distortion can give a site a gradient or an asymmetry that the structure's symmetry forbids.", "The gradient at Os depends on how its open d shell is filled, which spin–orbit coupling, left out here, can change. In our tests on four salts of Fe with nearly degenerate d orbitals, the splittings were mostly 1.6 to 3 times too large.", "The remaining notes are on the crystal's structure and ground state.", "A non-collinear magnetic order, of which none was calculated, may be lower.", "r²SCAN+U can choose the wrong magnetic order, or give one to a crystal that really has none."], "caution": "Some of these results are doubtful; see the notes after them.", "structure": {"cell": {"a": 5.412, "c": 6.7}, "sites": [["Na", "1a", 0, 0, 0], ["Na", "2d", "1/3", "2/3", 0.3491], ["Ni", "1b", 0, 0, 0.5], ["Os", "2d", "1/3", "2/3", 0.8302], ["O", "3e", 0.5, 0, 0], ["O", "6i", 0.171, 0.829, 0.6789]], "relaxed_in": "r²SCAN+U (U = 2.4 eV on Ni)", "starting_structure": "a calculated one from the Alexandria database"}, "values": {"sites": {"Os": {"isomer_shift_mm_per_s": -1.23, "quadrupole_coupling_mm_per_s": -1.27, "Vzz_1e21_V_per_m2": -1.78, "asymmetry": 0.06, "Vzz_axis": "at 44° to its shortest bond (to O)", "contact_hyperfine_field_T": null}}}, "ground_state": {"method": "r²SCAN+U", "program": "dft", "energy_above_hull_meV_per_atom": 48, "magnetic_order": "antiferromagnetic"}, "notes_on_the_results": {"notes": ["At Os, a coarser mesh of k-points changes the quadrupole coupling by 0.07 mm/s.", "At Os the calculation gives a contact hyperfine field of size 26.2 T.", "By Löwdin's projections in the DFT code, Os's d orbitals hold 5.62 electrons, and dxy + dx²−y² − (dxz + dyz)/2 − dz² is −0.03, with z along the axis of Vzz. These counts move charge from anions to cations, so they compare only between sites with like neighbours, and to about 0.03 electron. A positive imbalance makes Vzz more positive, but uneven p orbitals, which aren't counted, often outweigh it.", "The remaining notes are on the crystal's structure and ground state.", "In its magnetic order, a distortion strains the crystal by up to 0.2% and shifts atoms by up to 0.03 Å, which is averaged out in the structure that is given.", "The electrons with a U may settle in several states, and this is the lowest that a search found in this cell.", "The crystal comes out as a metal with its U, which suits insulators: a U favours moments, and an order of charges or orbitals that would open a gap can be missed.", "Spin–orbit coupling takes the ground state's density of states at the Fermi level from 0.18 to 0.27 per eV per atom."]}, "run_times": {"this_property": ["r²SCAN single point with electric field gradients (30 atoms, 280 k-points, spin-polarised): 86 s on 16 vCPUs (Intel Xeon).", "r²SCAN single point with electric field gradients on a coarser k-mesh as a check (30 atoms, 144 k-points, spin-polarised): 34 s on 16 vCPUs (Intel Xeon).", "r²SCAN single point, 3 runs (30 atoms, spin-polarised): from 12 s (32 k-points) to 2.9 min (280 k-points) on 16 vCPUs, summing to 5.5 min.", "Together these used 2.0 vCPU-hours."]}}